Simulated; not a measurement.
{"material": "Os(0001) on V-ended SrVO₃(001) (cubic perovskite structure)", "family": "metal films on metallic oxides", "design": {"metal": "Os(0001)", "substrate": "SrVO3(001):V"}, "interface": "Os(0001) on V-ended SrVO₃(001) (cubic perovskite structure)", "metal_structure": "hcp", "model": "A clean film on a clean face, at 0 K. It is strained to a common cell with at least six of its atoms to a layer, and never to a smaller one or a multiple of that, even where the two lattices match, so it usually meets the face at many different sites. The work of adhesion is the work to part them, or twice the metal's surface energy if that is less. The contact angle follows from it by the Young–Dupré equation.", "method": "r²SCAN+rVV10 with PAW at 450 eV, in the DFT code. The learned potential PET-MAD searched for the face's reconstruction and the film's placing, and DFT relaxed the lowest that it found, with the ceramic's lower half held and the film's outer layers rigid. There is no dipole correction. Each material's crystal and surface energy, and an insulator's band edges, were calculated once beforehand, and aren't among this design's timed runs.", "check_against_measurements": {"summary": "No measurement of wetting was found for these crystals, so the values are unchecked. On insulating oxides and halides, the same method's changes were 0.73 J/m² off, against 0.84 for predicting none.", "properties": {}}, "warnings": ["This face's ending names its highest atoms, or an ionic crystal's highest cation, which needn't make up its whole outer plane."], "caution": "Some of these results are doubtful; see the notes after them.", "work_of_adhesion_J_per_m2": 1.85, "work_to_part_J_per_m2": 1.85, "work_to_part_before_sides_relax_J_per_m2": 2.95, "work_to_part_by_PET_MAD_J_per_m2": 1.18, "given_back_as_sides_relax_J_per_m2": {"film": 0.18, "ceramic": 0.93}, "contact_angle_degrees": 119, "metal_surface_energy_J_per_m2": 3.64, "ceramic_surface_energy_mean_of_both_faces_J_per_m2": 1.51, "first_layer_above_highest_ceramic_atom_angstrom": 2.08, "first_layer_to_nearest_ceramic_atom": {"Os–Sr": {"least_angstrom": 4.34, "mean_angstrom": 4.52, "film_atoms": 12, "film_atoms_near_the_least": 9, "near_means_within_angstrom": 0.35}, "Os–O": {"least_angstrom": 2.09, "mean_angstrom": 2.42, "film_atoms": 12, "film_atoms_near_the_least": 8, "near_means_within_angstrom": 0.35}, "Os–V": {"least_angstrom": 2.45, "mean_angstrom": 2.73, "film_atoms": 12, "film_atoms_near_the_least": 9, "near_means_within_angstrom": 0.35}}, "in_the_top_angstrom_of_a_cell_of_the_bare_face": "2 O and 1 V", "area_angstrom2": 72.9, "film_principal_strains": [-0.0112, -0.0486], "angle_as_laid_between_film_shortest_in_plane_bond_and_face_shortest_repeat_degrees": 14.0, "k_mesh": [5, 2, 1], "crystals": ["SrVO₃ is indexed in Pm-3m, with a = 3.818 Å, as DFT relaxed it. It started from the Crystallography Open Database's entry 1512117, which PET-MAD relaxed first."], "structure_relaxed_by_PET_MAD": {"cell_angstrom": [[3.818, 3.818, 0.0], [-11.453, 7.636, 0.0], [0.0, 0.0, 29.435]], "elements": ["Sr", "Sr", "Sr", "Sr", "Sr", "O", "O", "O", "O", "O", "V", "V", "V", "V", "V", "O", "O", "O", "O", "O", "O", "O", "O", "O", "O", "Sr", "Sr", "Sr", "Sr", "Sr", "O", "O", "O", "O", "O", "V", "V", "V", "V", "V", "O", "O", "O", "O", "O", "O", "O", "O", "O", "O", "Sr", "Sr", "Sr", "Sr", "Sr", "O", "O", "O", "O", "O", "V", "V", "V", "V", "V", "O", "O", "O", "O", "O", "O", "O", "O", "O", "O", "Os", "Os", "Os", "Os", "Os", "Os", "Os", "Os", "Os", "Os", "Os", "Os", "Os", "Os", "Os", "Os", "Os", "Os", "Os", "Os", "Os", "Os", "Os", "Os", "Os", "Os", "Os", "Os", "Os", "Os", "Os", "Os", "Os", "Os", "Os", "Os", "Os", "Os", "Os", "Os", "Os", "Os", "Os", "Os", "Os", "Os", "Os", "Os"], "positions_angstrom": [[-7.636, 7.636, 5.658], [-3.818, 3.818, 5.658], [-3.818, 7.636, 5.658], [0.0, 0.0, 5.658], [0.0, 3.818, 5.658], [-5.726, 9.545, 5.5], [-1.909, 5.727, 5.5], [-5.726, 5.727, 5.5], [1.909, 1.909, 5.5], [-1.909, 1.909, 5.5], [-5.726, 9.545, 7.398], [-1.908, 5.727, 7.398], [-5.726, 5.727, 7.398], [-9.544, 9.545, 7.398], [-1.908, 1.909, 7.398], [-7.636, 9.545, 7.411], [-3.818, 5.727, 7.411], [-7.636, 5.727, 7.411], [0.0, 1.909, 7.411], [0.0, 5.727, 7.411], [-5.726, 7.636, 7.411], [-1.908, 3.818, 7.411], [-5.726, 3.818, 7.411], [-9.544, 7.636, 7.411], [1.909, 3.818, 7.411], [-7.636, 7.636, 9.326], [-3.818, 3.818, 9.326], [-3.818, 7.636, 9.326], [0.0, 0.0, 9.326], [0.0, 3.818, 9.326], [-5.727, 9.545, 9.326], [-1.909, 5.727, 9.326], [-5.727, 5.727, 9.326], [1.909, 1.909, 9.326], [-1.909, 1.909, 9.326], [-5.728, 9.545, 11.252], [-1.906, 5.74, 11.228], [-5.726, 5.705, 11.252], [1.882, 1.909, 11.258], [-1.896, 1.916, 11.225], [-7.643, 9.535, 11.305], [-3.814, 5.723, 11.25], [-7.631, 5.714, 11.235], [-0.01, 1.911, 11.21], [0.009, 5.744, 11.253], [-5.734, 7.631, 11.304], [-1.893, 3.828, 11.254], [-5.726, 3.81, 11.214], [-9.561, 7.641, 11.232], [1.904, 3.821, 11.252], [-7.697, 7.579, 13.078], [-3.805, 3.824, 13.105], [-3.854, 7.608, 13.168], [-11.489, 7.594, 13.163], [0.022, 3.843, 13.102], [-5.614, 9.667, 13.213], [-1.89, 5.773, 13.222], [-5.684, 5.591, 13.223], [1.756, 1.939, 13.223], [-1.863, 1.929, 13.218], [-6.024, 9.27, 15.074], [-1.829, 5.682, 15.118], [-5.776, 5.627, 15.176], [-9.663, 9.485, 15.208], [-1.904, 2.001, 15.105], [-7.753, 9.392, 14.837], [-3.59, 6.151, 15.304], [-7.541, 5.334, 15.271], [0.036, 2.514, 15.235], [0.051, 5.493, 15.165], [-5.88, 7.542, 14.843], [-2.177, 3.874, 15.154], [-5.135, 3.884, 15.252], [-9.966, 7.715, 15.278], [2.283, 4.04, 15.3], [-13.097, 18.159, 17.487], [-10.625, 17.523, 17.339], [-15.013, 16.29, 17.407], [-12.499, 15.554, 17.318], [-9.896, 14.99, 17.319], [-7.376, 14.256, 17.314], [-4.75, 13.647, 17.483], [-7.922, 16.872, 17.303], [-9.254, 12.282, 17.338], [-6.654, 11.722, 17.399], [-15.608, 18.784, 17.551], [-13.702, 20.673, 17.518], [-14.534, 17.681, 19.595], [-12.002, 17.032, 19.558], [-12.608, 19.607, 19.644], [-13.906, 15.136, 19.494], [-11.354, 14.512, 19.48], [-8.831, 13.869, 19.479], [-6.281, 13.248, 19.528], [-9.44, 16.434, 19.502], [-6.916, 15.77, 19.495], [-8.164, 11.35, 19.595], [-17.092, 18.341, 19.62], [-15.173, 20.236, 19.651], [-13.061, 18.122, 21.78], [-10.516, 17.486, 21.78], [-14.97, 16.214, 21.78], [-12.425, 15.577, 21.78], [-9.88, 14.941, 21.78], [-7.334, 14.304, 21.78], [-4.789, 13.668, 21.78], [-7.971, 16.85, 21.78], [-9.243, 12.396, 21.78], [-6.698, 11.759, 21.78], [-15.606, 18.759, 21.78], [-13.697, 20.668, 21.78], [-14.546, 17.698, 23.935], [-12.001, 17.062, 23.935], [-12.637, 19.607, 23.935], [-13.91, 15.153, 23.935], [-11.364, 14.517, 23.935], [-8.819, 13.88, 23.935], [-6.274, 13.244, 23.935], [-9.455, 16.426, 23.935], [-6.91, 15.789, 23.935], [-8.183, 11.335, 23.935], [-17.091, 18.334, 23.935], [-15.182, 20.243, 23.935]]}, "structure_relaxed_by_DFT": {"cell_angstrom": [[3.818, 3.818, 0.0], [-11.453, 7.636, 0.0], [0.0, 0.0, 29.435]], "elements": ["Sr", "Sr", "Sr", "Sr", "Sr", "O", "O", "O", "O", "O", "V", "V", "V", "V", "V", "O", "O", "O", "O", "O", "O", "O", "O", "O", "O", "Sr", "Sr", "Sr", "Sr", "Sr", "O", "O", "O", "O", "O", "V", "V", "V", "V", "V", "O", "O", "O", "O", "O", "O", "O", "O", "O", "O", "Sr", "Sr", "Sr", "Sr", "Sr", "O", "O", "O", "O", "O", "V", "V", "V", "V", "V", "O", "O", "O", "O", "O", "O", "O", "O", "O", "O", "Os", "Os", "Os", "Os", "Os", "Os", "Os", "Os", "Os", "Os", "Os", "Os", "Os", "Os", "Os", "Os", "Os", "Os", "Os", "Os", "Os", "Os", "Os", "Os", "Os", "Os", "Os", "Os", "Os", "Os", "Os", "Os", "Os", "Os", "Os", "Os", "Os", "Os", "Os", "Os", "Os", "Os", "Os", "Os", "Os", "Os", "Os", "Os"], "positions_angstrom": [[-7.636, 7.636, 5.658], [-3.818, 3.818, 5.658], [-3.818, 7.636, 5.658], [0.0, 0.0, 5.658], [0.0, 3.818, 5.658], [-5.726, 9.545, 5.5], [-1.909, 5.727, 5.5], [-5.726, 5.727, 5.5], [1.909, 1.909, 5.5], [-1.909, 1.909, 5.5], [-5.726, 9.545, 7.398], [-1.908, 5.727, 7.398], [-5.726, 5.727, 7.398], [-9.544, 9.545, 7.398], [-1.908, 1.909, 7.398], [-7.636, 9.545, 7.411], [-3.818, 5.727, 7.411], [-7.636, 5.727, 7.411], [0.0, 1.909, 7.411], [0.0, 5.727, 7.411], [-5.726, 7.636, 7.411], [-1.908, 3.818, 7.411], [-5.726, 3.818, 7.411], [-9.544, 7.636, 7.411], [1.909, 3.818, 7.411], [-7.636, 7.636, 9.326], [-3.818, 3.818, 9.326], [-3.818, 7.636, 9.326], [0.0, 0.0, 9.326], [0.0, 3.818, 9.326], [-5.727, 9.545, 9.326], [-1.909, 5.727, 9.326], [-5.727, 5.727, 9.326], [1.909, 1.909, 9.326], [-1.909, 1.909, 9.326], [-5.723, 9.546, 11.222], [-1.902, 5.737, 11.215], [-5.72, 5.703, 11.232], [1.884, 1.915, 11.237], [-1.893, 1.92, 11.212], [-7.639, 9.541, 11.292], [-3.809, 5.721, 11.239], [-7.627, 5.711, 11.219], [-0.008, 1.919, 11.199], [0.01, 5.741, 11.246], [-5.728, 7.632, 11.294], [-1.894, 3.827, 11.247], [-5.72, 3.808, 11.2], [-9.562, 7.644, 11.215], [1.908, 3.827, 11.238], [-7.699, 7.58, 13.017], [-3.802, 3.815, 13.097], [-3.833, 7.593, 13.148], [-11.489, 7.613, 13.14], [0.031, 3.855, 13.092], [-5.589, 9.696, 13.216], [-1.884, 5.77, 13.211], [-5.677, 5.576, 13.196], [1.756, 1.953, 13.193], [-1.862, 1.933, 13.208], [-6.053, 9.231, 15.007], [-1.832, 5.65, 15.124], [-5.782, 5.61, 15.153], [-9.661, 9.504, 15.178], [-1.86, 2.0, 15.116], [-7.757, 9.374, 14.721], [-3.583, 6.145, 15.285], [-7.524, 5.253, 15.264], [0.018, 2.491, 15.222], [0.048, 5.469, 15.163], [-5.894, 7.529, 14.709], [-2.218, 3.868, 15.138], [-5.125, 3.893, 15.244], [-10.038, 7.747, 15.265], [2.236, 4.015, 15.261], [-13.135, 18.107, 17.446], [-10.642, 17.502, 17.316], [-15.042, 16.252, 17.376], [-12.517, 15.532, 17.307], [-9.928, 14.951, 17.275], [-7.391, 14.224, 17.301], [-4.791, 13.598, 17.454], [-7.938, 16.841, 17.25], [-9.274, 12.236, 17.304], [-6.676, 11.681, 17.353], [-15.63, 18.746, 17.497], [-13.734, 20.622, 17.456], [-14.556, 17.654, 19.539], [-12.019, 17.003, 19.526], [-12.646, 19.567, 19.594], [-13.927, 15.102, 19.468], [-11.378, 14.473, 19.43], [-8.852, 13.842, 19.466], [-6.308, 13.214, 19.508], [-9.469, 16.393, 19.484], [-6.944, 15.742, 19.444], [-8.194, 11.308, 19.544], [-17.122, 18.298, 19.566], [-15.203, 20.202, 19.597], [-13.09, 18.091, 21.707], [-10.545, 17.454, 21.707], [-14.999, 16.182, 21.707], [-12.454, 15.546, 21.707], [-9.908, 14.909, 21.707], [-7.363, 14.273, 21.707], [-4.818, 13.637, 21.707], [-8.0, 16.818, 21.707], [-9.272, 12.364, 21.707], [-6.727, 11.728, 21.707], [-15.635, 18.727, 21.707], [-13.726, 20.636, 21.707], [-14.575, 17.667, 23.863], [-12.03, 17.03, 23.863], [-12.666, 19.576, 23.863], [-13.938, 15.121, 23.863], [-11.393, 14.485, 23.863], [-8.848, 13.849, 23.863], [-6.303, 13.212, 23.863], [-9.484, 16.394, 23.863], [-6.939, 15.758, 23.863], [-8.212, 11.304, 23.863], [-17.12, 18.303, 23.863], [-15.211, 20.212, 23.863]]}, "notes_on_the_results": {"known_limit": "The work to part is the strained film's, while the metal's surface energy is the unstrained one. The contact angle, the cap on the work of adhesion and any interface energy therefore mix the two, and may be biased where the strain changes the film's area by over 5%, as it does in this cell. The size of that bias wasn't calculated. There is no Hubbard U, and no spin unless the metal is a magnet, so the oxide's metal ions at the cut face may be poorly described. ", "warnings": ["The ceramic's top, from which the height is taken, is at its highest O, and 0.23 Å above the bare face's. Of the atoms in its outer 1 Å, 7 of 10 O have risen by 0.11 to 0.23 Å, 4 of 5 V have risen by 0.18 to 0.24 Å and 2 of 10 O have sunk by 0.33 to 0.34 Å. The rest have kept their heights within 0.1 Å."]}, "run_times": ["search of a film's placings with PET-MAD (123 atoms): 135 s on 16 vCPUs (Intel Xeon).", "r²SCAN+rVV10 relaxation of a slab, 5 runs (48 to 123 atoms): 65 to 799 s each on 16 vCPUs (AMD EPYC)."]}